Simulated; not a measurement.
{"formula": "K4BeP2", "space_group": "R-3m", "property": "electric field gradients and quadrupole couplings", "method": {"name": "r²SCAN+rVV10", "program": "dft", "known_error": "In our tests on 74 crystals, 83 quadrupole couplings of various elements lay typically 10% from the measured ones, and within 25% four times in five, though small ones can be far off."}, "notes": ["The gradients are for atoms at rest. Vzz is the tensor's principal value of largest size. A coupling is the size of eQVzz/h, for the isotope's tabulated quadrupole moment Q (Stone, IAEA, INDC(NDS)-0833, 2021). A site's number counts its element's sites in the structure's order.", "The remaining notes are on the crystal's structure and ground state.", "The gap in r²SCAN+rVV10 is typically 20 to 30% too narrow, by our tests."], "structure": {"cell": {"a": 5.529, "c": 25.056}, "sites": [["K", "6c", 0, 0, 0.2085], ["K", "6c", 0, 0, 0.3761], ["Be", "3a", 0, 0, 0], ["P", "6c", 0, 0, 0.0791]], "relaxed_in": "r²SCAN+rVV10", "starting_structure": "a measured one from the Crystallography Open Database"}, "values": {"sites": {"K1": {"Vzz_1e21_V_per_m2": -0.22, "asymmetry": 0.0, "Vzz_axis": "along c (towards a neighbouring P)", "isotope": "39K", "quadrupole_coupling_size_MHz": 0.322, "highest_NQR_line_MHz": 0.161}, "K2": {"Vzz_1e21_V_per_m2": 3.1, "asymmetry": 0.0, "Vzz_axis": "along c", "isotope": "39K", "quadrupole_coupling_size_MHz": 4.53, "highest_NQR_line_MHz": 2.26}, "Be": {"Vzz_1e21_V_per_m2": -1.27, "asymmetry": 0.0, "isotope": "9Be", "quadrupole_coupling_size_MHz": 1.62, "highest_NQR_line_MHz": 0.812}, "P": {"Vzz_1e21_V_per_m2": -1.94, "asymmetry": 0.0}}}, "ground_state": {"method": "r²SCAN+rVV10", "program": "dft", "energy_above_hull_meV_per_atom": 0, "magnetic_order": "none"}, "run_times": {"this_property": ["r²SCAN+rVV10 single point with electric field gradients (7 atoms, 196 k-points): 9 s on 4 vCPUs (AMD EPYC)."]}}